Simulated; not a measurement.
{"formula": "La2SiO4(CN2)", "space_group": "P-1", "property": "dielectric response", "method": {"name": "r²SCAN perturbation theory, at 0 K", "program": "dft", "known_error": "In our tests against measurements, in r²SCAN, electronic permittivities of main-group and closed-shell compounds were typically 4% too high (65 crystals), and static ones under 20 were 4% off (85, mostly measured at room temperature)."}, "notes": ["The indices and the reflectance, at normal incidence, hold well below the gap and above the vibrations, and the polarisability is by Clausius and Mossotti's relation. A single permittivity is a mean over directions, and the single index and the reflectance follow from the mean electronic permittivity. The principal indices are listed lowest first, and the birefringence is their spread.", "Tensors have x along a and y in the plane of a and b, and a Born tensor is that of the atom at its site's listed position, with a row for each direction of the field. An element's sites are numbered in the structure's order.", "The listed frequencies are harmonic, at Γ and transverse, with each degenerate set given once. Stability away from Γ wasn't calculated.", "The remaining notes are on the crystal's structure and ground state.", "The gap in r²SCAN is typically 20 to 30% too narrow, by our tests."], "values": {"static_permittivity": 13.6, "electronic_permittivity": 3.76, "ionic_permittivity": 9.89, "refractive_index": 1.94, "principal_refractive_indices": [1.844, 1.863, 2.102], "birefringence": 0.257, "reflectance_below_the_gap": 0.102, "electronic_polarisability_Å3_per_formula_unit": 16.1, "static_permittivity_tensor": [[13.6, 1.3, -0.5], [1.3, 12.9, -0.7], [-0.5, -0.7, 14.4]], "electronic_permittivity_tensor": [[4.0, 0.4, 0.25], [0.4, 3.75, 0.22], [0.25, 0.22, 3.54]], "born_charges_e": [{"site": "La1", "mean": 4.19, "tensor": [[4.26, 0.46, 0.18], [-0.04, 4.31, 0.47], [-0.16, 0.48, 4.01]]}, {"site": "La2", "mean": 4.18, "tensor": [[4.23, -0.21, -0.04], [0.28, 3.99, -0.11], [0.33, -0.06, 4.3]]}, {"site": "Si", "mean": 3.07, "tensor": [[3.37, -0.05, 0.27], [0.13, 2.82, 0.15], [0.32, 0.17, 3.02]]}, {"site": "C", "mean": 1.66, "tensor": [[2.71, 2.43, 1.39], [2.27, 1.73, 1.06], [1.27, 1.07, 0.53]]}, {"site": "O1", "mean": -2.13, "tensor": [[-2.26, 0.02, 0.12], [0.06, -2.09, -0.54], [0.16, -0.57, -2.05]]}, {"site": "O2", "mean": -2.16, "tensor": [[-2.31, -0.08, -0.17], [-0.08, -2.01, 0.01], [-0.14, 0.02, -2.16]]}, {"site": "O3", "mean": -2.2, "tensor": [[-2.09, -0.33, -0.08], [-0.47, -2.59, -0.34], [-0.13, -0.3, -1.92]]}, {"site": "O4", "mean": -2.11, "tensor": [[-2.11, 0.08, -0.52], [0.08, -1.27, 0.26], [-0.46, 0.25, -2.94]]}, {"site": "N1", "mean": -2.22, "tensor": [[-2.94, -1.02, -0.57], [-1.13, -2.59, -0.56], [-0.66, -0.59, -1.14]]}, {"site": "N2", "mean": -2.26, "tensor": [[-2.85, -1.3, -0.57], [-1.08, -2.29, -0.41], [-0.52, -0.46, -1.65]]}], "infrared_active_frequencies_cm-1": [89, 98, 115, 136, 156, 168, 186, 215, 228, 242, 246, 260, 269, 326, 374, 461, 475, 502, 554, 654, 677, 836, 859, 870, 999, 1313, 2035], "permittivity_that_each_adds": [1.59, 0.08, 0.1, 0.13, 0.73, 1.22, 1.88, 0.82, 0.13, 0.33, 1.61, 0.13, 0.18, 0.08, 0.04, 0.01, 0.09, 0.09, 0.09, 0.01, 0.02, 0.04, 0.08, 0.14, 0.12, 0.0, 0.12], "other_optical_frequencies_cm-1": [59, 87, 102, 108, 129, 146, 156, 171, 181, 204, 214, 233, 242, 259, 266, 273, 336, 361, 439, 497, 510, 562, 658, 677, 842, 871, 895, 985, 1315, 2047], "highest_polar_longitudinal_frequency_cm-1": 2121}, "structure": {"cell": {"a": 6.55, "b": 6.817, "c": 6.833, "alpha": 86.99, "beta": 73.47, "gamma": 74.4}, "sites": [["La", "2i", 0.0471, 0.1785, 0.2148], ["La", "2i", 0.4376, 0.2658, 0.6721], ["Si", "2i", 0.4545, 0.7999, 0.8133], ["C", "2i", 0.0618, 0.6799, 0.3047], ["O", "2i", 0.2251, 0.9816, 0.8882], ["O", "2i", 0.3687, 0.1101, 0.3669], ["O", "2i", 0.3856, 0.6348, 0.697], ["O", "2i", 0.4158, 0.2734, 0.0182], ["N", "2i", 0.0228, 0.4325, 0.7601], ["N", "2i", 0.1382, 0.7988, 0.373]], "relaxed_in": "r²SCAN", "starting_structure": "a calculated one from the Open Quantum Materials Database"}, "ground_state": {"method": "r²SCAN", "program": "dft", "energy_above_hull_meV_per_atom": 0, "magnetic_order": "none"}, "notes_on_the_results": {"notes": ["Of the 9.89 that the ions add to the mean permittivity, 1.88 comes from the vibration at 186 cm⁻¹ (kinetic energy 35% O, 24% La, 23% N and 10% Si), 1.61 from that at 246 cm⁻¹ (51% O, 25% La and 13% Si) and 1.59 from that at 89 cm⁻¹ (69% N and 18% C). The polar vibrations' mean frequency, weighted by what each adds and taken over inverse squares, is 155 cm⁻¹.", "The lowest optical vibration's kinetic energy is 80% La, and the highest one's 71% C and 29% N.", "The structure's symmetry forbids piezoelectricity."]}, "run_times": {"this_property": ["r²SCAN DFPT Γ-point phonons, permittivity and Born charges with their ground state (20 atoms, 36 k-points, further k-points of its own for the field's response): 62 s on 16 vCPUs (Intel Xeon)."]}}